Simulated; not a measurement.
{"formula": "Ca10(PO4)6S", "space_group": "P-3", "property": "band gap", "method": {"name": "HSE06, without phonons or spin–orbit coupling, but for the values that name the coupling", "program": "dft", "known_error": "In our tests on crystals other than halides to which it gave 4 to 6 eV, HSE06 missed 14 measured band gaps by 0.4 eV on average, nearly always too narrow, and 28 edges of absorption by as much, either way."}, "structure": {"cell": {"a": 9.455, "c": 6.817}, "sites": [["Ca", "2d", "1/3", "2/3", 0.0137], ["Ca", "2d", "1/3", "2/3", 0.521], ["Ca", "6g", -0.0105, 0.2467, 0.2453], ["P", "6g", 0.0285, 0.6294, 0.2528], ["O", "6g", 0.069, 0.7632, 0.4076], ["O", "6g", 0.1006, 0.7138, 0.0557], ["O", "6g", 0.1153, 0.5314, 0.301], ["O", "6g", 0.1579, 0.4832, 0.7564], ["S", "1a", 0, 0, 0]], "relaxed_in": "r²SCAN", "starting_structure": "a calculated one from the Materials Project"}, "values": {"band_gap_eV": 5.2, "gap_type": "direct", "valence_top_at": "Γ", "conduction_bottom_at": "Γ", "least_direct_gap_eV": 5.2, "band_gap_with_spin_orbit_eV": 5.18}, "ground_state": {"method": "r²SCAN", "program": "dft", "energy_above_hull_meV_per_atom": 0, "band_gap_eV": 4.36, "magnetic_order": "none"}, "notes_on_the_results": {"notes": ["The gap with spin–orbit coupling is HSE06's, less the 0.02 eV that the coupling takes from the gap in r²SCAN on this structure."]}, "run_times": {"this_property": ["HSE06 single point with band energies (41 atoms, 12 k-points, bands at 2 k-points): 39 s on 16 vCPUs (AMD EPYC).", "r²SCAN+SOC single point with band energies (41 atoms, 24 k-points, with a search for the band edges over many further k-points): 48 s on 16 vCPUs (AMD EPYC).", "Together these used 23 vCPU-minutes.", "Of these, the runs added for a study of the band edges with spin–orbit coupling (methods run: r²SCAN+SOC) used 13 vCPU-minutes.", "A calculation may also rest on runs that weren't added for it."]}}